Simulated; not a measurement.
{"defect": "N in place of O", "place": "2.0 Å from the electrode's outer plane at interface 1", "stack": "amorphous ZrO₂ between TiN(001) electrodes with 5.2 more O per nm²", "series": ["N in place of O, in a stack of amorphous ZrO₂ between TiN(001) electrodes with 5.2 more O per nm², by its depth", "Impurities in place of O at interface 1, in a stack of amorphous ZrO₂ between TiN(001) electrodes with 5.2 more O per nm², by the element", "N in place of O at the interface, for amorphous ZrO₂ between electrodes, by the electrode"], "model": "The clean cell has 298 atoms and an area of 116 Å², with sides of 10.8 and 10.8 Å. It repeats the electrode and the oxide with no vacuum, so it's a shorted capacitor with two interfaces, whose outer planes of metal are 19.7 Å apart. The electrode is 5 atomic planes of rock-salt TiN(001). It has r²SCAN's lattice. The oxide has 6 O atoms beyond its formula for each interface. So thin a glass lies partly in layers along the electrodes. The learned potential PET-MAD melted the oxide and cooled it over 19 ps to its bulk's density, with springs that kept the electrode whole and the layers from mixing. r²SCAN took the lowest of 3 such stacks, tried 28 local disturbances on it (none of the last round lowered it by over 0.06 eV), and relaxed its atoms and period. It is one model, and a real interface has many structures. A barrier comes from a straight line through the oxide's inner potentials, extended towards the metal, though in a glass they can bend. ", "method": "Plane-wave PAW DFT, with waves that fade out about a cutoff of 510 eV and end at 561, a shifted 2×2×1 k-mesh and 0.2 eV of Gaussian smearing, extrapolated to none. The meta-GGA r²SCAN relaxed all the atoms. The screened hybrid HSE06, the meta-GGA LAK and the GGA PBEsol are single points on its structures. Each functional's last run had a search for lower electronic states, and a free spin unless a note says otherwise. A hybrid gives the oxide the widest gap of these, and is the least suited to the metal. The learned potential PET-MAD relaxed 14 starts at this site. r²SCAN relaxed 1 of the resulting forms. Before r²SCAN's lowest form was chosen, another learned potential relaxed 64 distortions of the best so far, which gave no new form to try. The lattice is the clean stack's. Every formation energy includes r²SCAN's step to a 4×4×1 mesh, which is −0.06 eV. The oxide's band edges are its bulk's in the same functional, lined up by the potential at its inner atoms. A glass's lie in the tails of its bands. The cell is neutral, so any charge on the defect comes from the electrodes, whose Fermi level sets it. Every value is for this cell's 8.6 × 10¹³ defects per cm², with no correction to a lone defect. Inside the oxide that density favours smaller charges, lowers a positive defect's levels and raises a negative one's. No value has vibrations or temperature.", "known_errors": "Against 10 measured barriers for electrons, in stacks with stoichiometric interfaces, HSE06 was 1.34 eV off on average (42% of their size), mostly too low. That failed our check, as it did no better between like cases than predicting no change. Against 8 measured barriers for electrons, in stacks with oxidised interfaces, HSE06 was 0.80 eV off on average (25% of their size), mostly too low. That failed our check, as it did no better between like cases than predicting no change. A defect's shift of the barrier had the measured sign in 9 of 9 cases in HSE06, as a median over sites, though 7 of those medians were under 0.1 eV. No formation energy or size of a shift was checked. Where this model's barriers differ from a real gate's, a defect inside the oxide can take another charge there, and its energy differs by about its charge times that. In r²SCAN, doubling the cell's area (at one k-point) lowered the formation energies of charged defects inside the oxide by 0.07 to 0.21 eV in HfO₂ (four cases, averaging 3.5% of their mean size) and by 0.4 to 0.5 eV in SiO₂ (three, 23%). It moved two in amorphous Al₂O₃ by −0.1 and +0.7 eV, the second of which had rebuilt the small cell's glass, and two at an interface by up to 0.06 eV. A harder search, from other random starts, agreed within 0.02 eV in 22 of 23 sampled cases, and lowered one O vacancy in a glass by 1.4 eV (23%). Both used only PET-MAD. Further starts from another learned potential lowered 5 of 50 cases by over 0.1 eV, by a median of 0.4 eV (19%) and up to 4.8, and the method says whether this case had those. No search annealed, so a lower form can still be missed, above all in a glass.", "conventions": "A formation energy exchanges atoms with N₂ molecules and O₂ molecules. Edges and peaks count from the Fermi level, and the near atoms' places from the defect, with z rising through the oxide from interface 1 to 2. The barrier runs from the Fermi level to the oxide's conduction edge. The bands' shift fades towards a far electrode because the two are shorted. The barrier's shift follows that of the bands back to the nearer interface, and a positive one raises the electrode's effective work function. A peak is one in the density of Kohn–Sham states on the oxide's atoms near the defect, between −5 and +2.8 eV, and isn't a charge transition level. An orbital of both spins that lay wholly on those atoms would count as two states.", "the_site_in_the_clean_stack_in_r²SCAN": [{"atom": "O202", "bonds_angstrom": ["Ti 1.87", "Zr 2.12", "Zr 2.19"], "bader_charge": -1.25}], "formation_energy_eV": {"HSE06": 3.57, "LAK": 3.65, "r²SCAN": 3.63, "PBEsol": 3.57}, "electron_barrier_of_the_clean_interface_eV": {"HSE06": 2.13, "LAK": 1.77, "r²SCAN": 1.78, "PBEsol": 1.55}, "shift_of_that_barrier_eV": {"HSE06": 0.11, "LAK": 0.12, "r²SCAN": 0.11, "PBEsol": 0.11}, "agreement_of_the_functionals": {"formation_energy": "the same sign in all, with a spread of 0.08 eV, or 2% of its mean size", "shift_of_the_barrier": "the same sign in all, with a spread of 0.01 eV, or 9% of its mean size"}, "relaxed_structure": {"r²SCAN": {"bonds_angstrom": {"N299": {"Ti125": 1.78, "Zr258": 2.09, "Zr170": 2.16}}, "largest_move_of_a_host_atom_angstrom": {"within 5 Å": 0.12, "beyond": 0.03}, "near_atoms_angstrom": {"N299": [0.0, 0.0, 0.0], "Ti125": [0.06, 0.06, -1.78], "Zr258": [-1.92, -0.43, 0.71], "Zr170": [1.31, -0.52, 1.63], "O176": [-0.74, -1.35, 2.12], "O211": [0.38, 1.42, 2.34], "O291": [-2.4, 1.6, -0.04], "N122": [-2.04, -0.37, -2.02], "O288": [2.63, -1.39, -0.02], "N121": [0.51, -2.04, -2.11], "N114": [-0.35, 2.15, -2.11], "O287": [-1.8, -2.47, -0.1], "N113": [2.13, 0.47, -2.15], "O252": [1.85, 2.61, -0.05], "Ti124": [2.51, -1.56, -1.83], "O223": [-2.42, 0.79, 2.38], "Ti129": [-1.59, -2.46, -1.93]}}}, "electrons": {"HSE06": {"oxide_edges_nearest_the_defect_in_the_clean_stack_eV": {"valence": -2.93, "conduction": 2.13}, "those_edges_as_the_layer_of_defects_shifts_them_eV": {"valence": -2.86, "conduction": 2.21}, "peaks_that_it_adds_in_that_gap": [{"eV": -2.51, "state": "filled", "states_on_the_near_atoms": 1.3, "mostly_on": ["N299"]}], "bader_electrons_gained_by_the_electrode": -0.22, "bader_charges": {"N299": -1.49, "Ti125": 2.04, "Zr258": 2.65, "Zr170": 2.69}, "their_changes_from_the_clean_stack": {"Ti125": -0.07, "Zr258": -0.07, "Zr170": -0.04}, "spin_on_the_near_atoms_muB": 0.0, "shift_of_the_oxide's_bands_eV_by_distance_from_that_interface": {"5 Å": 0.08, "7 Å": 0.08, "10 Å": 0.07, "13 Å": 0.06, "16 Å": 0.05}}, "LAK": {"oxide_edges_nearest_the_defect_in_the_clean_stack_eV": {"valence": -2.32, "conduction": 1.77}, "those_edges_as_the_layer_of_defects_shifts_them_eV": {"valence": -2.24, "conduction": 1.86}, "peaks_that_it_adds_in_that_gap": [{"eV": -2.01, "state": "filled", "states_on_the_near_atoms": 1.3, "mostly_on": ["N299"]}], "bader_electrons_gained_by_the_electrode": -0.23, "bader_charges": {"N299": -1.49, "Ti125": 2.04, "Zr258": 2.63, "Zr170": 2.67}, "their_changes_from_the_clean_stack": {"Ti125": -0.07, "Zr258": -0.07, "Zr170": -0.04}, "spin_on_the_near_atoms_muB": 0.0, "shift_of_the_oxide's_bands_eV_by_distance_from_that_interface": {"5 Å": 0.09, "7 Å": 0.09, "10 Å": 0.08, "13 Å": 0.07, "16 Å": 0.05}}, "r²SCAN": {"oxide_edges_nearest_the_defect_in_the_clean_stack_eV": {"valence": -2.21, "conduction": 1.78}, "those_edges_as_the_layer_of_defects_shifts_them_eV": {"valence": -2.13, "conduction": 1.86}, "peaks_that_it_adds_in_that_gap": [{"eV": -1.93, "state": "filled", "states_on_the_near_atoms": 1.3, "mostly_on": ["N299"]}], "bader_electrons_gained_by_the_electrode": -0.21, "bader_charges": {"N299": -1.46, "Ti125": 1.98, "Zr258": 2.6, "Zr170": 2.64}, "their_changes_from_the_clean_stack": {"Ti125": -0.07, "Zr258": -0.07, "Zr170": -0.04}, "spin_on_the_near_atoms_muB": 0.0, "shift_of_the_oxide's_bands_eV_by_distance_from_that_interface": {"5 Å": 0.08, "7 Å": 0.08, "10 Å": 0.07, "13 Å": 0.06, "16 Å": 0.05}}, "PBEsol": {"oxide_edges_nearest_the_defect_in_the_clean_stack_eV": {"valence": -1.93, "conduction": 1.55}, "those_edges_as_the_layer_of_defects_shifts_them_eV": {"valence": -1.86, "conduction": 1.63}, "peaks_that_it_adds_in_that_gap": [{"eV": -1.69, "state": "filled", "states_on_the_near_atoms": 1.1, "mostly_on": ["N299"]}], "bader_electrons_gained_by_the_electrode": -0.19, "bader_charges": {"N299": -1.38, "Ti125": 1.87, "Zr258": 2.48, "Zr170": 2.52}, "their_changes_from_the_clean_stack": {"Ti125": -0.07, "Zr258": -0.07, "Zr170": -0.04}, "spin_on_the_near_atoms_muB": 0.0, "shift_of_the_oxide's_bands_eV_by_distance_from_that_interface": {"5 Å": 0.08, "7 Å": 0.08, "10 Å": 0.07, "13 Å": 0.06, "16 Å": 0.05}}}, "run_times": ["search of the defect's forms with the learned potential PET-MAD (298 atoms): 294 s on 16 vCPUs (AMD EPYC).", "relaxation with r²SCAN, 2 runs (298 atoms): 122 to 276 s each on 16 vCPUs (AMD EPYC).", "single point with r²SCAN, 4 runs (298 atoms): 236 to 915 s each on 32 vCPUs (AMD EPYC, Intel Xeon).", "relaxations with a learned potential, and not DFT (298 atoms): 13 s on one shared H100.", "single point with HSE06, 2 runs (298 atoms): 178 to 179 s each on one H200.", "single point with LAK, 2 runs (298 atoms): 547 to 1,314 s each on 32 vCPUs (AMD EPYC, Intel Xeon).", "single point with PBEsol, 2 runs (298 atoms): 448 to 487 s each on 32 vCPUs (AMD EPYC)."]}